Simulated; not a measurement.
{"formula": "C6H2Cl3OTl", "space_group": "C2/c", "property": "electric field gradients and quadrupole couplings", "method": {"name": "r²SCAN+rVV10", "program": "dft", "known_error": "In our tests on 74 crystals, 83 quadrupole couplings of various elements lay typically 10% from the measured ones, and within 25% four times in five, though small ones can be far off."}, "notes": ["The gradients are for atoms at rest. Vzz is the tensor's principal value of largest size. A coupling is the size of eQVzz/h, for the isotope's tabulated quadrupole moment Q (Stone, IAEA, INDC(NDS)-0833, 2021). A site's number counts its element's sites in the structure's order.", "Spin–orbit coupling is left out, which can move the gradients at and beside Tl. In our tests it moved some heavy elements' by next to nothing, and Bi's in Bi₂Se₃ by over half.", "We haven't compared a gradient at Tl with measurement, so the known error doesn't cover it.", "Our tests had no ²H. Where water or a CH₃, NH₃ or NH₄ group turns, a measured coupling is an average, and can be far smaller.", "The remaining notes are on the crystal's structure and ground state.", "The gap in r²SCAN+rVV10 is typically 20 to 30% too narrow, by our tests.", "With spin–orbit coupling a gap in r²SCAN+rVV10 is usually too narrow, so it needn't be nearer the real one than the gap without."], "caution": "Some of these results are doubtful; see the notes after them.", "values": {"sites": {"Tl": {"Vzz_1e21_V_per_m2": 10.4, "asymmetry": 0.55}, "H1": {"Vzz_1e21_V_per_m2": 2.85, "asymmetry": 0.08, "isotope": "2H", "quadrupole_coupling_size_MHz": 0.197, "highest_NQR_line_MHz": 0.151}, "H2": {"Vzz_1e21_V_per_m2": 2.87, "asymmetry": 0.08, "isotope": "2H", "quadrupole_coupling_size_MHz": 0.198, "highest_NQR_line_MHz": 0.152}, "C1": {"Vzz_1e21_V_per_m2": -1.87, "asymmetry": 0.58}, "C2": {"Vzz_1e21_V_per_m2": 3.88, "asymmetry": 0.52}, "C3": {"Vzz_1e21_V_per_m2": 3.59, "asymmetry": 0.61}, "C4": {"Vzz_1e21_V_per_m2": 2.06, "asymmetry": 0.31}, "C5": {"Vzz_1e21_V_per_m2": 2.11, "asymmetry": 0.27}, "C6": {"Vzz_1e21_V_per_m2": 3.16, "asymmetry": 0.87}, "O": {"Vzz_1e21_V_per_m2": 13.6, "asymmetry": 0.67, "isotope": "17O", "quadrupole_coupling_size_MHz": 8.43, "highest_NQR_line_MHz": 2.36}, "Cl1": {"Vzz_1e21_V_per_m2": 33.5, "asymmetry": 0.09, "Vzz_axis": "towards a neighbouring C", "isotope": "35Cl", "quadrupole_coupling_size_MHz": 66.2, "highest_NQR_line_MHz": 33.2}, "Cl2": {"Vzz_1e21_V_per_m2": 33.7, "asymmetry": 0.1, "Vzz_axis": "towards a neighbouring C", "isotope": "35Cl", "quadrupole_coupling_size_MHz": 66.6, "highest_NQR_line_MHz": 33.3}, "Cl3": {"Vzz_1e21_V_per_m2": 35.9, "asymmetry": 0.08, "Vzz_axis": "towards a neighbouring C", "isotope": "35Cl", "quadrupole_coupling_size_MHz": 70.9, "highest_NQR_line_MHz": 35.5}}}, "structure": {"cell": {"a": 30.305, "b": 3.744, "c": 16.165, "beta": 121.79}, "sites": [["Tl", "8f", 0.0125, 0.2153, 0.1179], ["H", "8f", 0.1813, 0.3547, 0.9444], ["H", "8f", 0.2141, 0.2658, 0.7222], ["C", "8f", 0.0995, 0.3952, 0.0327], ["C", "8f", 0.1188, 0.3385, 0.9706], ["C", "8f", 0.1371, 0.4572, 0.6238], ["C", "8f", 0.1692, 0.409, 0.9952], ["C", "8f", 0.1878, 0.3807, 0.6514], ["C", "8f", 0.2035, 0.4502, 0.5866], ["O", "8f", 0.0516, 0.326, 0.0074], ["Cl", "8f", 0.0756, 0.1749, 0.8539], ["Cl", "8f", 0.1187, 0.3571, 0.7064], ["Cl", "8f", 0.2331, 0.1468, 0.3789]], "relaxed_in": "r²SCAN+rVV10", "starting_structure": "a measured one from the Crystallography Open Database"}, "ground_state": {"method": "r²SCAN+rVV10", "program": "dft", "energy_above_hull_meV_per_atom": 316, "magnetic_order": "none"}, "notes_on_the_results": {"notes": ["By Löwdin's projections, Cl1's p orbital along the axis of Vzz holds 1.28 electrons, and the two across it 1.91 each on average; Cl2's p orbital along the axis of Vzz holds 1.28 electrons, and the two across it 1.91 each on average; Cl3's p orbital along the axis of Vzz holds 1.27 electrons, and the two across it 1.94 each on average. These counts move charge from anions to cations, so they compare only between sites with like neighbours, and to about 0.03 electron. In our tests such counts followed large changes of a gradient, but not always those of about 10%.", "Where the asymmetry is near 1, Vzz's sign and axis say little.", "The remaining notes are on the crystal's structure and ground state.", "The ground state's band edges weren't searched for again with spin–orbit coupling, so its gap with that may be too wide."]}, "run_times": {"this_property": ["r²SCAN+rVV10 single point with electric field gradients (52 atoms, 80 k-points): 30 s on 16 vCPUs (AMD EPYC).", "r²SCAN+rVV10 single point (52 atoms, 80 k-points): 61 s on 16 vCPUs (AMD EPYC).", "Together these used 24 vCPU-minutes."]}}